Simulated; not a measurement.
{"molecule": "CoOF2", "what": "How difluorooxocobalt ionises, takes up an electron and breaks into ions, in the gas", "formula": "CoF2O", "about": "Each species is calculated as one molecule in vacuum, in its lowest form found. Molecules are chosen to fill series, and some have never been made.", "series": ["The ions of MOF2, in the gas", "The ions of Co(O)X2, in the gas", "The ions of CoOFₙ, in the gas", "Ions by the loss of O from MOF2, in the gas", "Ions by the loss of O from Co(O)X2, in the gas", "Ions by the loss of O from CoOFₙ, in the gas", "Ions by the loss of F from MOF2, in the gas", "Ions by the loss of X from Co(O)X2, in the gas"], "method": {"program": "PySCF 2.15.1, with density fitting. Our own code converges most of its orbitals, by direct minimisation, moves the atoms, and does some of its sums in a faster order.", "structures": "Relaxed in ωB97X-D3(BJ) and def2-TZVP (def2-SVP on C and H past 12 atoms), with core potentials beyond Kr, and with diffuse s and p functions for an anion. Differences of its forces gave the harmonic vibrations. Hirshfeld's charges and spins rest on spherical, spin-restricted Hartree–Fock atoms in their ground configurations, with fractional fillings.", "search": "A neutral's shapes, conformers and spins were searched with the learned potential OrbMol-v2, and then with DFT. Each ion was relaxed in its likely spins, first in def2-SVP, from the neutral's structure, from forms that the potential proposed and, with up to 8 atoms, from stretched and bent ones. It's the lowest form that any start reached, even if its bonds changed. Other isomers weren't searched for, and may lie lower.", "energies": "Differences of single points on those structures, with all electrons and scalar relativity (X2C), in x2c-TZVPPall with diffuse s, p and d functions (on H, x2c-TZVPall with a diffuse s). Each electronic state is the lowest found in ωB97X-D3(BJ), and the other methods start from it. Open shells are unrestricted, and so is a singlet where that was found to lower it. The main method is ωB97M-V, whose VV10 term is added after convergence, and B2GP-PLYP is a double hybrid. Each species has the spin that is lowest in ωB97M-V, unless all three other functionals put another lower. PBE0, and r²SCAN more so, tend to spread a hole or an extra electron too widely, which makes such ions too stable. An anion counts only if it holds its electron, in ωB97M-V and at its own structure, since the energy of one that doesn't depends on the basis.", "CCSD(T)": "On BHandHLYP's determinant of the same state, in x2c-QZVPPall with diffuse s to f functions (on H, x2c-TZVPPall with diffuse s and p). The empty orbitals are cut to the natural ones with fillings over about 10⁻⁴, and MP2 adds the rest. The valence is correlated, with the outer core of groups 1 to 12 and the filled d shell of groups 13 and 14. It isn't extrapolated to a complete basis.", "shared_terms": "Every method's value includes the same spin–orbit shift, from two-component X2C with Boettger's screening, in a split-valence basis, with 30% exact and 70% non-collinear Slater exchange, whose spin part is scaled where a transition metal's spin would otherwise change. In tests that scaling itself lowered a state by up to 0.14 eV (2% of an ionisation energy), and which states had it isn't recorded. The shift can also miss much of a degenerate level's lowering, which matters most in small radicals of heavy metals. Adiabatic values and thresholds are for 0 K, with the same unscaled zero-point energies. Vertical ones have none. An affinity is positive where the anion lies below the neutral.", "neutrals_whose_search_was_refined_in_PBE0-D3(BJ)_in_dft": ["CoF2"]}, "checks_against_measurements": ["On 24 measured vertical ionisation energies of transition metals' compounds (d⁰ and d¹⁰ halides and oxides, metallocenes and two carbonyls), ωB97M-V is off by a mean of 0.22 eV (2.3%), which passes the limit of 5% that was set beforehand, as do its trends. It had no case like this one, so this counts as unchecked.", "On 23 measured adiabatic ionisation energies of transition metals' compounds (small oxides, carbonyls, Cp compounds and three monofluorides), ωB97M-V is off by a mean of 0.22 eV (2.9%), which passes the limit of 5% that was set beforehand, as do its trends. It had no case like this one, so this counts as unchecked.", "On 36 measured adiabatic electron affinities of transition metals' compounds (mostly oxides and carbonyls, with only two halides), ωB97M-V is off by a mean of 0.20 eV (9.8%), which passes the limit of 12% that was set beforehand, as do its trends. It had no case like this one, so this counts as unchecked.", "On 14 measured vertical detachment energies (two thirds of them of metal halides' closed-shell anions), ωB97M-V is off by a mean of 0.13 eV (2.7%), but that is too few to judge. It gave no value for 1 more. Its mean signed error is -2.0%, and its largest is 0.22 eV. Its differences between related molecules are 17% off, and 5 of the 5 that are clearly not zero have the right sign. The other methods' mean errors are PBE0-D3(BJ) 11.1% on 14, r²SCAN-D4 15.0% on 14, B2GP-PLYP-D3(BJ) 5.4% on 14, CCSD(T) 1.2% on 14.", "On 16 measured thresholds of dissociative ionisation (of halomethanes, three hydrides and three carbonyls), ωB97M-V is off by a mean of 0.25 eV (2.1%), which passes the limit of 3% that was set beforehand, as do its trends. It had no case like this one, so this counts as unchecked.", "Vertical affinities and the other thresholds have no check of their own."], "check_of_the_search": "120 of these molecules, of up to 25 atoms, were drawn at random and calculated again from other starts, with twice the search. Of 63 main-group ones, 59 kept their ionisation energies and adiabatic affinity within 0.05 eV (about 0.5% of an ionisation energy), and in 1 a value changed by over 0.2 eV or only one search found the ion. Of 57 with a transition metal, 54 kept their ionisation energies and adiabatic affinity within 0.05 eV (about 0.5% of an ionisation energy), and in none a value changed by over 0.2 eV or only one search found the ion.", "check_in_a_second_code": "Psi4 1.11 repeated ωB97M-V's single points for 56 small molecules drawn at random, from its own first guess and with no search for the electronic state. Of 99 adiabatic ionisation energies and affinities, 88 agree within 0.02 eV (about 0.2% of an ionisation energy, or 1% of an affinity), and 9 differ by over 0.1 eV. In 8 of those Psi4's total energies are the higher, as they would be if it stopped in a higher state. The median difference is 0.3 meV. ", "doubts": ["Some of these results are doubtful; see the notes after them."], "ionisation": {"vertical_ionisation_energy": {"eV": {"ωB97M-V": 12.53, "PBE0-D3(BJ)": 12.31, "r²SCAN-D4": 11.98, "B2GP-PLYP-D3(BJ)": 13.37, "CCSD(T)": 12.47}, "agreement": "They agree on its sign, and span 1.39 eV (11% of ωB97M-V's).", "of_which_eV": {"spin–orbit": 0.0}}, "adiabatic_ionisation_energy": {"eV": {"ωB97M-V": 11.74, "PBE0-D3(BJ)": 11.76, "r²SCAN-D4": 12.5, "B2GP-PLYP-D3(BJ)": 12.88, "CCSD(T)": 12.28}, "agreement": "They agree on its sign, and span 1.14 eV (10% of ωB97M-V's).", "of_which_eV": {"zero-point": -0.05}}, "the_ion's_relaxation_from_the_neutral's_structure_in_ωB97M-V_eV": -0.74, "the_orbital_that_is_emptied_in_ωB97M-V": {"percent_on": {"Co 3d": 82, "Co 4s": 9, "F 2p": 6}, "rms_radius_Å": 0.9, "without_that_electron_it_is_a": "quintet"}}, "attachment": {"vertical_electron_affinity": {"eV": {"ωB97M-V": 3.43, "PBE0-D3(BJ)": 3.23, "r²SCAN-D4": 2.72, "B2GP-PLYP-D3(BJ)": 2.64, "CCSD(T)": 3.28}, "agreement": "They agree on its sign, and span 0.79 eV (23% of ωB97M-V's).", "of_which_eV": {"spin–orbit": 0.0}}, "adiabatic_electron_affinity": {"eV": {"ωB97M-V": 4.44, "PBE0-D3(BJ)": 4.2, "r²SCAN-D4": 3.65, "B2GP-PLYP-D3(BJ)": 3.59, "CCSD(T)": 4.16}, "agreement": "They agree on its sign, and span 0.85 eV (19% of ωB97M-V's).", "of_which_eV": {"zero-point": 0.04, "spin–orbit": 0.0}}, "anion's_vertical_detachment_energy": {"eV": {"ωB97M-V": 4.75, "PBE0-D3(BJ)": 4.59, "r²SCAN-D4": 4.33, "B2GP-PLYP-D3(BJ)": 5.24, "CCSD(T)": 4.88}, "agreement": "They agree on its sign, and span 0.91 eV (19% of ωB97M-V's).", "of_which_eV": {"spin–orbit": 0.0}}, "the_ion's_relaxation_from_the_neutral's_structure_in_ωB97M-V_eV": -0.98, "the_extra_electron's_orbital_in_the_relaxed_anion_in_ωB97M-V": {"percent_on": {"O 2p": 91, "Co 3d": 6}, "rms_radius_Å": 1.1, "without_that_electron_it_is_a": "quartet"}}, "breaking": {"a_threshold_is": "The least energy that an electron has to bring, for two parts at rest in their lowest forms. An ion can appear later than that, since no barrier or rate of breaking is calculated, and attachment happens only at the molecule's resonances, which aren't calculated either. A negative threshold means that the step gives out energy. To break a bond into neutrals or an ion pair, an electron usually has to excite the molecule first, which can take several eV more than the energy given. Only the breaks that are listed were calculated, and another, such as one within a ligand or the loss of H2 or HX, may need less.", "breaks": [{"parts": [{"species": "CoF2", "name": "cobalt difluoride", "spins": {"CoF2": "quartet", "CoF2⁺": "quintet", "CoF2⁻": "triplet"}, "in_ωB97M-V_eV": {"adiabatic ionisation energy": 11.25, "adiabatic electron affinity": 1.95}}, {"species": "O", "name": "oxygen atom", "spins": {"O": "triplet", "O⁺": "quartet", "O⁻": "doublet"}, "in_ωB97M-V_eV": {"adiabatic ionisation energy": 13.79, "adiabatic electron affinity": 1.47}}], "thresholds": [{"bond dissociation energy at 0 K": "CoOF2 → CoF2 + O", "eV": {"ωB97M-V": 1.41, "PBE0-D3(BJ)": 1.68, "r²SCAN-D4": 3.02, "B2GP-PLYP-D3(BJ)": 2.42, "CCSD(T)": 2.04}, "agreement": "They agree on its sign, and span 1.61 eV (114% of ωB97M-V's).", "of_which_eV": {"zero-point": -0.09, "spin–orbit": 0.0}}, {"dissociative ionisation": "e⁻ + CoOF2 → CoF2⁺ + O + 2 e⁻", "eV": {"ωB97M-V": 12.66, "PBE0-D3(BJ)": 12.7, "r²SCAN-D4": 13.55, "B2GP-PLYP-D3(BJ)": 13.75, "CCSD(T)": 13.2}, "agreement": "They agree on its sign, and span 1.09 eV (9% of ωB97M-V's).", "of_which_eV": {"zero-point": -0.08, "spin–orbit": 0.0}, "dissociation_energy_of_CoOF2⁺_into_these_in_ωB97M-V_eV": 0.93}, {"dissociative ionisation": "e⁻ + CoOF2 → CoF2 + O⁺ + 2 e⁻", "eV": {"ωB97M-V": 15.2, "PBE0-D3(BJ)": 15.51, "r²SCAN-D4": 16.71, "B2GP-PLYP-D3(BJ)": 16.07, "CCSD(T)": 15.54}, "agreement": "They agree on its sign, and span 1.51 eV (10% of ωB97M-V's).", "of_which_eV": {"zero-point": -0.09, "spin–orbit": 0.0}, "dissociation_energy_of_CoOF2⁺_into_these_in_ωB97M-V_eV": 3.46}, {"dissociative attachment": "e⁻ + CoOF2 → CoF2⁻ + O", "eV": {"ωB97M-V": -0.53, "PBE0-D3(BJ)": -0.15, "r²SCAN-D4": 0.92, "B2GP-PLYP-D3(BJ)": 0.74, "CCSD(T)": 0.15}, "agreement": "They disagree on its sign, and span 1.45 eV (274% of ωB97M-V's).", "of_which_eV": {"zero-point": -0.1, "spin–orbit": 0.0}, "dissociation_energy_of_CoOF2⁻_into_these_in_ωB97M-V_eV": 3.9}, {"dissociative attachment": "e⁻ + CoOF2 → CoF2 + O⁻", "eV": {"ωB97M-V": -0.06, "PBE0-D3(BJ)": 0.31, "r²SCAN-D4": 1.53, "B2GP-PLYP-D3(BJ)": 1.04, "CCSD(T)": 0.65}, "agreement": "They disagree on its sign, and span 1.59 eV (2650% of ωB97M-V's).", "of_which_eV": {"zero-point": -0.09, "spin–orbit": 0.0}, "dissociation_energy_of_CoOF2⁻_into_these_in_ωB97M-V_eV": 4.38}, {"ion pair": "e⁻ + CoOF2 → CoF2⁺ + O⁻ + e⁻", "eV": {"ωB97M-V": 11.19, "PBE0-D3(BJ)": 11.33, "r²SCAN-D4": 12.06, "B2GP-PLYP-D3(BJ)": 12.38, "CCSD(T)": 11.81}, "agreement": "They agree on its sign, and span 1.19 eV (11% of ωB97M-V's).", "of_which_eV": {"zero-point": -0.08, "spin–orbit": 0.0}}]}, {"parts": [{"species": "CoOF", "name": "fluorooxocobalt", "spins": {"CoOF": "quintet", "CoOF⁺": "quartet", "CoOF⁻": "quartet"}, "in_ωB97M-V_eV": {"adiabatic ionisation energy": 11.42, "adiabatic electron affinity": 2.78}}, {"species": "F", "name": "fluorine atom", "spins": {"F": "doublet", "F⁺": "triplet", "F⁻": "singlet"}, "in_ωB97M-V_eV": {"adiabatic ionisation energy": 17.43, "adiabatic electron affinity": 3.34}}], "thresholds": [{"bond dissociation energy at 0 K": "CoOF2 → CoOF + F", "eV": {"ωB97M-V": 2.54, "PBE0-D3(BJ)": 2.59, "r²SCAN-D4": 3.33, "B2GP-PLYP-D3(BJ)": 3.15, "CCSD(T)": 2.84}, "agreement": "They agree on its sign, and span 0.79 eV (31% of ωB97M-V's).", "of_which_eV": {"zero-point": -0.08, "spin–orbit": 0.0}}, {"dissociative ionisation": "e⁻ + CoOF2 → CoOF⁺ + F + 2 e⁻", "eV": {"ωB97M-V": 13.96, "PBE0-D3(BJ)": 13.9, "r²SCAN-D4": 14.58, "B2GP-PLYP-D3(BJ)": 15.16, "CCSD(T)": 14.47}, "agreement": "They agree on its sign, and span 1.26 eV (9% of ωB97M-V's).", "of_which_eV": {"zero-point": -0.09, "spin–orbit": -0.06}, "dissociation_energy_of_CoOF2⁺_into_these_in_ωB97M-V_eV": 2.28}, {"dissociative ionisation": "e⁻ + CoOF2 → CoOF + F⁺ + 2 e⁻", "eV": {"ωB97M-V": 19.97, "PBE0-D3(BJ)": 20.02, "r²SCAN-D4": 20.85, "B2GP-PLYP-D3(BJ)": 20.52, "CCSD(T)": 20.16}, "agreement": "They agree on its sign, and span 0.88 eV (4% of ωB97M-V's).", "of_which_eV": {"zero-point": -0.08, "spin–orbit": 0.0}, "dissociation_energy_of_CoOF2⁺_into_these_in_ωB97M-V_eV": 8.24}, {"dissociative attachment": "e⁻ + CoOF2 → CoOF⁻ + F", "eV": {"ωB97M-V": -0.23, "PBE0-D3(BJ)": 0.07, "r²SCAN-D4": 0.86, "B2GP-PLYP-D3(BJ)": 0.74, "CCSD(T)": 0.22}, "agreement": "They disagree on its sign, and span 1.09 eV (474% of ωB97M-V's).", "of_which_eV": {"zero-point": -0.08, "spin–orbit": 0.0}, "dissociation_energy_of_CoOF2⁻_into_these_in_ωB97M-V_eV": 4.21}, {"dissociative attachment": "e⁻ + CoOF2 → CoOF + F⁻", "eV": {"ωB97M-V": -0.79, "PBE0-D3(BJ)": -0.63, "r²SCAN-D4": 0.04, "B2GP-PLYP-D3(BJ)": -0.2, "CCSD(T)": -0.51}, "agreement": "They leave its sign open, as one is within 0.05 eV of zero, and span 0.83 eV (105% of ωB97M-V's).", "of_which_eV": {"zero-point": -0.08, "spin–orbit": 0.01}, "dissociation_energy_of_CoOF2⁻_into_these_in_ωB97M-V_eV": 3.65}, {"ion pair": "e⁻ + CoOF2 → CoOF⁺ + F⁻ + e⁻", "eV": {"ωB97M-V": 10.63, "PBE0-D3(BJ)": 10.68, "r²SCAN-D4": 11.29, "B2GP-PLYP-D3(BJ)": 11.8, "CCSD(T)": 11.12}, "agreement": "They agree on its sign, and span 1.17 eV (11% of ωB97M-V's).", "of_which_eV": {"zero-point": -0.09, "spin–orbit": -0.05}}]}], "notes": ["In ωB97M-V the lowest dissociative ionisation here is e⁻ + CoOF2 → CoF2⁺ + O + 2 e⁻, at 12.66 eV. It's the lowest in the other methods too.", "In ωB97M-V the lowest dissociative attachment here is e⁻ + CoOF2 → CoOF + F⁻, at -0.79 eV. It's the lowest in the other methods too."]}, "structures": [{"species": "CoOF2", "spin": "quartet", "⟨S²⟩_in_ωB97M-V": 3.78, "spins_relaxed": ["doublet", "quartet", "sextet"], "electronic_energies_of_other_low_spins_over_this_one_eV": {"sextet": {"ωB97M-V": 0.16, "PBE0-D3(BJ)": 0.19, "r²SCAN-D4": 0.64, "B2GP-PLYP-D3(BJ)": 1.4}, "doublet": {"ωB97M-V": 0.45, "PBE0-D3(BJ)": 0.53, "r²SCAN-D4": 0.76, "B2GP-PLYP-D3(BJ)": 1.88, "note": "This is a mixture of spins (⟨S²⟩ is 1.85 in ωB97M-V), so the pure doublet's gap may differ much."}}, "starts_relaxed": {"by the learned potential": 54, "by DFT": 15}, "in_ωB97X-D3(BJ)": {"parts": [{"part": "Co", "count": 1, "Hirshfeld_charge_e": 0.61, "Hirshfeld_spin": 2.0}, {"part": "O", "count": 1, "distances_Å": {"Co–O": 1.561}, "Hirshfeld_charge_e": -0.13, "Hirshfeld_spin": 0.75}, {"part": "F", "count": 2, "distances_Å": {"Co–F": 1.71}, "Hirshfeld_charge_e": -0.24, "Hirshfeld_spin": 0.12}], "angles_degrees": {"F–Co–F": [147], "F–Co–O": [106]}, "zero_point_energy_eV": 0.19, "harmonic_wavenumbers_cm⁻¹": "181 206 240 650 785 1004", "atoms_Å": "Co 0.000 0.000 0.000; O -0.390 0.684 -1.348; F -1.370 0.118 1.016; F 1.612 -0.541 -0.181"}}, {"species": "CoOF2⁺", "spin": "triplet", "⟨S²⟩_in_ωB97M-V": 4.0, "spins_relaxed": ["singlet", "triplet", "quintet"], "starts_relaxed": {"by the learned potential": 60, "by DFT": 25}, "in_ωB97X-D3(BJ)": {"parts": [{"part": "Co", "count": 1, "Hirshfeld_charge_e": 0.95, "Hirshfeld_spin": 3.13}, {"part": "O", "count": 1, "distances_Å": {"Co–O": 2.166}, "Hirshfeld_charge_e": 0.28, "Hirshfeld_spin": -1.88}, {"part": "F", "count": 2, "distances_Å": {"Co–F": 1.673}, "Hirshfeld_charge_e": -0.12, "Hirshfeld_spin": 0.38}], "angles_degrees": {"F–Co–F": [152], "F–Co–O": [104]}, "zero_point_energy_eV": 0.136, "harmonic_wavenumbers_cm⁻¹": "75 98 137 274 737 881", "atoms_Å": "Co 0.000 0.000 0.000; O -0.630 0.773 -1.923; F -1.310 0.292 0.999; F 1.536 -0.598 -0.290"}}, {"species": "CoOF2⁻", "spin": "quintet", "⟨S²⟩_in_ωB97M-V": 6.02, "spins_relaxed": ["singlet", "triplet", "quintet"], "starts_relaxed": {"by the learned potential": 44, "by DFT": 18}, "in_ωB97X-D3(BJ)": {"parts": [{"part": "Co", "count": 1, "Hirshfeld_charge_e": 0.33, "Hirshfeld_spin": 2.91}, {"part": "O", "count": 1, "distances_Å": {"Co–O": 1.652}, "Hirshfeld_charge_e": -0.49, "Hirshfeld_spin": 0.82}, {"part": "F", "count": 2, "distances_Å": {"Co–F": 1.841}, "Hirshfeld_charge_e": -0.42, "Hirshfeld_spin": 0.14}], "angles_degrees": {"F–Co–F": [112], "F–Co–O": [124]}, "zero_point_energy_eV": 0.153, "harmonic_wavenumbers_cm⁻¹": "160 181 192 523 542 870", "atoms_Å": "Co 0.000 0.000 0.000; O -0.412 0.752 -1.413; F -1.124 -0.163 1.449; F 1.641 -0.774 0.316"}}], "notes_on_the_results": {"doubts": ["ωB97M-V is 0.71 eV from CCSD(T) for e⁻ + CoOF2 → CoF2 + O⁻ (and over 0.35 eV for the adiabatic ionisation energy and 7 more thresholds), so the main value is unsure.", "CCSD(T) is unsure, since its triples move it by 1.20 eV for e⁻ + CoOF2 → CoF2 + O⁺ + 2 e⁻ (and over 0.6 eV for the adiabatic ionisation energy and 7 more thresholds).", "The double hybrid lies 0.84 eV outside the other functionals' range for the vertical ionisation energy. Either side may be wrong, as where one determinant describes a species badly.", "In ωB97M-V, CoOF2⁺ is a mixture of spins (⟨S²⟩ is 4.00, against 2.00 for a pure triplet), and no energy is corrected for that.", "The run of CoOF2⁺ with spin–orbit coupling didn't converge in its own spin, so its values lack that shift.", "In the reference determinant of CCSD(T), CoF2⁻ is a mixture of spins (⟨S²⟩ is 2.35, against 2.00 for a pure triplet), which makes CCSD(T) and B2GP-PLYP-D3(BJ) less sure.", "The sextet of CoOF⁺ lies too close to its quartet to be sure of its spin.", "The doublet of CoOF⁺ lies too close to its quartet to be sure of its spin.", "In ωB97M-V, CoOF⁺ is a mixture of spins (⟨S²⟩ is 4.54, against 3.75 for a pure quartet), and no energy is corrected for that.", "In ωB97M-V, CoOF2 at the anion's structure is a mixture of spins (⟨S²⟩ is 4.45, against 3.75 for a pure quartet), and no energy is corrected for that.", "In r²SCAN-D4 the adiabatic ionisation energy is above the vertical one, by up to 0.58 eV in electronic energy, which a method's own lowest structures and states couldn't give. These are single points on ωB97X-D3(BJ)'s, so at least one of the two values is poor there."]}, "run_times": ["search over shapes, conformers and spins, with the learned potential OrbMol-v2, 2 runs (3 to 4 atoms): 13 to 18 s each on 4 vCPUs (AMD EPYC).", "ωB97X-D3(BJ) relaxations of a neutral species, with its vibrations, and its single points in four functionals and with spin–orbit coupling, and its ions at that structure, its Hartree–Fock orbitals and its dipole in small fields, in PySCF, 5 runs (1 to 4 atoms): 14 to 1,061 s each on 4 vCPUs (AMD EPYC).", "CCSD(T) in a quadruple-zeta basis, in PySCF, 6 runs (4 atoms): 297 to 699 s each on 16 vCPUs (AMD EPYC, Intel Xeon).", "search over the ions' shapes, conformers and spins, with the learned potential OrbMol-v2, 3 runs (3 to 4 atoms): 17 to 31 s each on 4 vCPUs (AMD EPYC).", "ωB97X-D3(BJ) relaxations of a cation, with its vibrations, and its single points in four functionals and with spin–orbit coupling, in PySCF, 5 runs (1 to 4 atoms): 7 to 1,211 s each on 4 vCPUs (AMD EPYC).", "ωB97X-D3(BJ) relaxations of an anion, with its vibrations, and its single points in four functionals and with spin–orbit coupling, in PySCF, 5 runs (1 to 4 atoms): 10 to 839 s each on 4 vCPUs (AMD EPYC).", "CCSD(T) in a quadruple-zeta basis, in PySCF, 12 runs (3 atoms): 139 to 389 s each on 8 vCPUs (AMD EPYC, Intel Xeon).", "CCSD(T) in a quadruple-zeta basis, in PySCF, 6 runs (1 atoms): 5 to 10 s each on 4 vCPUs (AMD EPYC)."]}